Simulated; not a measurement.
{"material": "amorphous Zr₁O₁.₄₅N₀.₃₆ on 4H-SiC", "family": "amorphous insulators on GaN and silicon carbide", "design": {"channel": "4H-SiC", "host": "Zr", "guest": null, "share": 0.5, "nitrogen": 0.2}, "what": "one cell of amorphous Zr₁O₁.₄₅N₀.₃₆", "formula": "Zr36N14O51", "method": "Quenched from the melt with the learned potential PET-MAD, which also gave the vibrations, and relaxed with its cell in r²SCAN (our DFT code). The gap with vibrations is from one snapshot, so its difference from the gap at rest is noisy. A gap is at Γ. It passes over one filled level for every 20 anions, and up to as many empty ones that are spread over fewer than ten atoms. The optical permittivity is from r²SCAN in VASP.", "check_against_measurements": {"summary": "Barriers for holes were compared with 18 photoemission values from three groups, mostly of simple oxides on GaN. A change of insulator within one group's values was 0.63 eV off, against 1.03 eV for predicting no change, but among the metal oxides alone it was hardly better than predicting no change. Barriers for electrons failed the same check (1.6 eV off, no better than no change), and oxynitrides, the interface's own dipole and the other properties are unchecked.", "properties": {"barrier for holes": {"bar": "missed, with an error in a change of 0.63 eV, where 0.5 was allowed and predicting no change gives 1.03", "least_change_taken_as_resolved": "0.65 eV"}}, "failed": {"barrier for electrons": "an error in a change of 1.63 eV, against a bar of 0.50 and 1.60 for predicting no change"}}, "known_limit": "Against 12 measured cases on GaN and SiC, ten of this method's conduction edges were within about 0.8 eV, as often high as low. MgO's was about 3 eV too low, and that of an oxide of Al and Ti 1.5 eV too high. So a change in the barrier for electrons between insulators was no better than predicting none.", "caveats": ["By our own rule, a cell is partly crystallised if its cations' strongest Bragg peak is over half a perfect crystal's. Glassy ones have 0.15 to 0.4 of it, and some lie between.", "The hybrid's gaps of these glasses can miss those of real films by about 2 eV either way. Silica's is 9.9 eV against a measured 8.9 (Afanas'ev and Stesmans, 2000), and MgO's barriers on GaN are 2.3 eV for holes and 0.1 for electrons, against a measured 1.2 and 2.8 (Supardan and colleagues, 2019)."], "quench_ps": 13.8, "partly_crystallised": false, "density_g_cm3": 5.217, "optical_permittivity_zz": 5.218, "gap_ev": {"r2scan": 3.402, "hse06": 4.254, "dielectric_dependent_pbe0": 4.528, "dielectric_dependent_pbe0_with_vibrations": 4.247}, "cations": {"Zr": {"anions_around": 6.028, "median_bond_angstrom": 2.134}}, "largest_force_left_ev_angstrom": 0.043, "structure_from_learned_potential": {"lattice_angstrom": [[11.099, 0.0, 0.0], [0.0, 11.099, 0.0], [0.0, 0.0, 11.099]], "sites_fractional": [["O", 0.1711, 0.2953, 0.7673], ["Zr", 0.5618, 0.5113, 0.743], ["Zr", 0.8344, 0.1477, 0.7599], ["O", 0.8326, 0.7848, 0.2269], ["Zr", 0.604, 0.4841, 0.4187], ["N", 0.505, 0.0738, 0.6424], ["O", 0.7184, 0.3358, 0.3431], ["Zr", 0.8462, 0.195, 0.0978], ["O", 0.0287, 0.6993, 0.4356], ["O", 0.987, 0.841, 0.688], ["Zr", 0.0351, 0.2913, 0.9045], ["O", 0.5602, 0.459, 0.2401], ["O", 0.6229, 0.0748, 0.3083], ["O", 0.2555, 0.1724, 0.5554], ["Zr", 0.4818, 0.7316, 0.5465], ["Zr", 0.3478, 0.6656, 0.2285], ["O", 0.241, 0.0036, 0.9534], ["O", 0.7463, 0.8123, 0.9073], ["Zr", 0.2782, 0.1646, 0.1003], ["O", 0.5852, 0.0628, 0.9011], ["N", 0.0151, 0.88, 0.9721], ["Zr", 0.069, 0.073, 0.3123], ["N", 0.4976, 0.4242, 0.9205], ["O", 0.9267, 0.6699, 0.8455], ["N", 0.8933, 0.1665, 0.9262], ["O", 0.8381, 0.6548, 0.5814], ["O", 0.4633, 0.862, 0.9134], ["O", 0.7652, 0.0127, 0.0807], ["O", 0.4977, 0.6626, 0.3597], ["O", 0.3958, 0.1971, 0.9196], ["Zr", 0.8062, 0.7668, 0.733], ["Zr", 0.6314, 0.9142, 0.9965], ["Zr", 0.4694, 0.9552, 0.2735], ["N", 0.9428, 0.3875, 0.5038], ["O", 0.0533, 0.5421, 0.6477], ["O", 0.7888, 0.9643, 0.7033], ["O", 0.318, 0.8453, 0.2905], ["Zr", 0.8555, 0.7313, 0.4112], ["O", 0.9836, 0.3192, 0.0882], ["Zr", 0.8602, 0.4776, 0.6471], ["O", 0.7562, 0.6213, 0.07], ["O", 0.6893, 0.414, 0.5811], ["N", 0.2808, 0.5078, 0.1569], ["O", 0.4984, 0.3088, 0.4393], ["Zr", 0.0976, 0.6066, 0.8071], ["Zr", 0.0863, 0.5134, 0.4429], ["N", 0.2033, 0.7624, 0.8203], ["Zr", 0.5868, 0.2499, 0.2533], ["Zr", 0.3141, 0.2596, 0.4086], ["Zr", 0.3509, 0.0095, 0.5562], ["O", 0.0372, 0.479, 0.2797], ["Zr", 0.3251, 0.3583, 0.8373], ["Zr", 0.3502, 0.7055, 0.9], ["O", 0.0455, 0.6492, 0.0841], ["Zr", 0.1492, 0.886, 0.089], ["O", 0.2691, 0.5325, 0.8644], ["O", 0.1978, 0.2136, 0.2778], ["Zr", 0.0995, 0.4756, 0.1129], ["Zr", 0.583, 0.2498, 0.9294], ["O", 0.2822, 0.7562, 0.072], ["N", 0.6691, 0.2603, 0.0896], ["N", 0.0149, 0.092, 0.7134], ["N", 0.8894, 0.1154, 0.2683], ["Zr", 0.9614, 0.988, 0.5712], ["Zr", 0.5815, 0.2437, 0.6089], ["O", 0.3194, 0.815, 0.5466], ["O", 0.0403, 0.4704, 0.9212], ["Zr", 0.4433, 0.4491, 0.0997], ["O", 0.4491, 0.3506, 0.6983], ["Zr", 0.661, 0.9729, 0.5603], ["Zr", 0.6493, 0.6686, 0.1969], ["O", 0.5099, 0.5515, 0.5606], ["Zr", 0.0799, 0.2622, 0.6037], ["Zr", 0.1811, 0.8021, 0.41], ["Zr", 0.1046, 0.9269, 0.8131], ["O", 0.2106, 0.3096, 0.0026], ["O", 0.1265, 0.0688, 0.1319], ["N", 0.0095, 0.151, 0.4737], ["O", 0.4643, 0.6621, 0.753], ["Zr", 0.3982, 0.0202, 0.8528], ["O", 0.4151, 0.0432, 0.1269], ["N", 0.7458, 0.1528, 0.559], ["Zr", 0.8497, 0.2404, 0.4292], ["N", 0.6024, 0.8552, 0.1792], ["N", 0.8135, 0.9073, 0.4487], ["O", 0.4884, 0.6329, 0.1019], ["O", 0.1292, 0.9572, 0.4886], ["Zr", 0.7684, 0.9602, 0.2561], ["O", 0.9309, 0.3229, 0.738], ["O", 0.4122, 0.2794, 0.1887], ["O", 0.7294, 0.6066, 0.3602], ["O", 0.5167, 0.9008, 0.4587], ["O", 0.0817, 0.8872, 0.2674], ["O", 0.7266, 0.5705, 0.764], ["O", 0.6765, 0.2674, 0.7758], ["Zr", 0.8987, 0.7283, 0.0206], ["O", 0.1998, 0.3802, 0.4915], ["O", 0.3775, 0.0834, 0.3834], ["O", 0.2752, 0.9901, 0.7244], ["O", 0.2388, 0.6274, 0.3803], ["O", 0.6358, 0.7972, 0.632]]}, "structure_after_r2scan": {"lattice_angstrom": [[10.908, -0.166, 0.073], [-0.166, 11.189, 0.137], [0.073, 0.137, 11.208]], "sites_fractional": [["O", 0.1725, 0.2977, 0.7643], ["Zr", 0.5579, 0.5129, 0.7395], ["Zr", 0.8283, 0.1422, 0.7605], ["O", 0.8217, 0.7865, 0.2414], ["Zr", 0.5982, 0.4835, 0.4223], ["N", 0.5017, 0.0695, 0.6499], ["O", 0.7183, 0.3376, 0.3486], ["Zr", 0.847, 0.1916, 0.0976], ["O", 0.0247, 0.6921, 0.4284], ["O", 0.9849, 0.8437, 0.6901], ["Zr", 0.0327, 0.2932, 0.8996], ["O", 0.5624, 0.4624, 0.2443], ["O", 0.6243, 0.0786, 0.3074], ["O", 0.256, 0.1715, 0.5581], ["Zr", 0.4765, 0.7298, 0.5475], ["Zr", 0.3501, 0.6693, 0.2235], ["O", 0.2434, 0.9995, 0.9496], ["O", 0.7462, 0.8088, 0.9089], ["Zr", 0.2818, 0.1683, 0.0997], ["O", 0.594, 0.0659, 0.9054], ["N", 0.0149, 0.8779, 0.9752], ["Zr", 0.0706, 0.0716, 0.3111], ["N", 0.5016, 0.4248, 0.9194], ["O", 0.9295, 0.6672, 0.8433], ["N", 0.8847, 0.1718, 0.9241], ["O", 0.8421, 0.6551, 0.5886], ["O", 0.4667, 0.8649, 0.9071], ["O", 0.7718, 0.0096, 0.0828], ["O", 0.4997, 0.6647, 0.3573], ["O", 0.4002, 0.195, 0.919], ["Zr", 0.8034, 0.7633, 0.7349], ["Zr", 0.6342, 0.9135, 0.9984], ["Zr", 0.4684, 0.9595, 0.2758], ["N", 0.9402, 0.3849, 0.5048], ["O", 0.0546, 0.541, 0.6416], ["O", 0.7834, 0.9627, 0.7062], ["O", 0.3181, 0.8439, 0.2876], ["Zr", 0.8516, 0.7353, 0.4221], ["O", 0.9864, 0.3155, 0.0837], ["Zr", 0.8596, 0.474, 0.646], ["O", 0.7574, 0.6212, 0.0813], ["O", 0.682, 0.4188, 0.5843], ["N", 0.2844, 0.5114, 0.1487], ["O", 0.4951, 0.3076, 0.4422], ["Zr", 0.101, 0.6024, 0.7992], ["Zr", 0.0851, 0.5093, 0.436], ["N", 0.2025, 0.7605, 0.8228], ["Zr", 0.5881, 0.2546, 0.2548], ["Zr", 0.3114, 0.2579, 0.4089], ["Zr", 0.3442, 0.0063, 0.5566], ["O", 0.0398, 0.4658, 0.2769], ["Zr", 0.3256, 0.358, 0.8423], ["Zr", 0.3519, 0.7065, 0.8992], ["O", 0.0427, 0.6419, 0.0859], ["Zr", 0.1529, 0.8894, 0.0883], ["O", 0.2729, 0.5335, 0.8574], ["O", 0.1995, 0.2125, 0.2742], ["Zr", 0.1004, 0.4727, 0.11], ["Zr", 0.5895, 0.2525, 0.9317], ["O", 0.2855, 0.7605, 0.0707], ["N", 0.6721, 0.2626, 0.0927], ["N", 0.0118, 0.0954, 0.7137], ["N", 0.8914, 0.1163, 0.2685], ["Zr", 0.9627, 0.9918, 0.5728], ["Zr", 0.5773, 0.2433, 0.6127], ["O", 0.3114, 0.8118, 0.5453], ["O", 0.0404, 0.4704, 0.9183], ["Zr", 0.4517, 0.4565, 0.0986], ["O", 0.4489, 0.3482, 0.7009], ["Zr", 0.6598, 0.973, 0.5631], ["Zr", 0.6538, 0.674, 0.2088], ["O", 0.4997, 0.5515, 0.5593], ["Zr", 0.0799, 0.262, 0.6043], ["Zr", 0.1781, 0.8002, 0.4069], ["Zr", 0.105, 0.9237, 0.8152], ["O", 0.2127, 0.3091, 0.9981], ["O", 0.1269, 0.0694, 0.1294], ["N", 0.0128, 0.1526, 0.4719], ["O", 0.4642, 0.6657, 0.748], ["Zr", 0.4051, 0.023, 0.8455], ["O", 0.4134, 0.0474, 0.1315], ["N", 0.7435, 0.1544, 0.5607], ["Zr", 0.8509, 0.2383, 0.4261], ["N", 0.5988, 0.8592, 0.1815], ["N", 0.8165, 0.9147, 0.4522], ["O", 0.4957, 0.6374, 0.1024], ["O", 0.129, 0.9565, 0.4839], ["Zr", 0.7671, 0.9612, 0.2594], ["O", 0.9297, 0.3228, 0.7372], ["O", 0.4148, 0.285, 0.1858], ["O", 0.7311, 0.6049, 0.3708], ["O", 0.5133, 0.9042, 0.4624], ["O", 0.0817, 0.8876, 0.2662], ["O", 0.7258, 0.5686, 0.7662], ["O", 0.6758, 0.2657, 0.7731], ["Zr", 0.9008, 0.7193, 0.0131], ["O", 0.2003, 0.3794, 0.4862], ["O", 0.3739, 0.083, 0.3854], ["O", 0.2716, 0.9875, 0.7245], ["O", 0.2381, 0.6286, 0.3742], ["O", 0.6386, 0.7921, 0.6236]]}, "run_times": ["r²SCAN and HSE06 on the channel's crystal in our DFT code (8 atoms): 8 s on 16 vCPUs (Intel Xeon).", "melt, quench and vibrations of the glass with PET-MAD, 6 runs (101 atoms): 2,112 to 2,162 s each on 4 vCPUs (AMD EPYC).", "r²SCAN relaxation of the glass in our DFT code, 6 runs (101 atoms): 88 to 740 s each on 16 vCPUs (AMD EPYC).", "levels of the glass in our DFT code, once with HSE06 and twice with dielectric-dependent PBE0, 6 runs (101 atoms): 194 to 850 s each on 16 vCPUs (AMD EPYC, Intel Xeon).", "melt and quench of the insulator on the channel with PET-MAD, 10 runs (275 atoms): 688 to 2,676 s each on 16 vCPUs (AMD EPYC, Intel Xeon).", "r²SCAN relaxation of the stack in our DFT code, 10 runs (371 atoms): 179 to 554 s each on 16 vCPUs (AMD EPYC, Intel Xeon)."]}